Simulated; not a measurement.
{"film": "amorphous Ga–Zn oxide (Ga:Zn = 1:5)", "defect": "an oxygen vacancy", "series": "Oxygen vacancies in amorphous Ga–Zn oxide (Ga:Zn = 1:5), from site to site", "method": "Plane-wave PAW DFT in our DFT code, at the one k-point (¼, ¼, ¼) and at the film's own fixed lattice. r²SCAN found the structures, with the middle of a smooth cutoff at 330 eV in the searches and then at 540 eV. HSE06, DD-PBE0 and HISS are single points at those structures, at 510 eV. DD-PBE0 has 1/ε∞ = 0.288 of exact exchange, by the film's calculated ε∞, and HISS is a double range-separated hybrid. An even number of electrons was relaxed without spin, and then tested for a lower magnetic state in r²SCAN, but in the hybrids only at saddles with a narrow gap. \"HSE06, relaxed\" is no single point, but has each structure converged again in HSE06. At each charge DFT relaxed starting structures about the site, and for a full shell that stayed there a learned potential proposed more. The lowest form at the site was taken, which needn't be the lowest in the cell. Where hops were searched, it then settled, step by step, into any lower minimum that it reaches with its electrons kept, either over less than 0.2 eV or, if that minimum is no hop away, by a way no higher than its lowest hop. Values are for the settled form unless they say otherwise. A vacancy lies at that O site of the perfect film which is left over when all O are matched to those by the least movement, so it can move while trapped electrons stay on some of the same metals. An ionised one often settles at another site, and its main level then includes that move. Annealing, which wasn't done, would let an ionised one find lower sites and the glass close up further about it, and so raise its levels. A formation energy has the Fermi level at the conduction edge, counts O from ½O₂ and H from ½H₂ at rest, and has Kumagai and Oba's correction for a charge's images. A level (q/q′) is the Fermi level at which those charges tie. Levels are counted from the same method's conduction edge in the perfect cell, with its atoms at rest, so a negative one is in the gap and a positive one in the band. That edge is at Γ, from a 2×2×2 mesh. Electrons that spread over more than a quarter of the atoms are the band's, and give no value. Atoms' shares and charges, lengths and harmonic wavenumbers are r²SCAN's. A free energy adds the ideal gas and three modes for each atom that comes or goes, and no other change in the film's vibrations or edges. To see whether the glass itself had relaxed, each full shell's form was undone, with any missing O put back in the best of up to 25 holes. A form one hop away wasn't, and may include such a gain. It's the end of one of the lowest few hops, and others may end lower. In, Ga and Zn count as bonded to O within 2.65, 2.35 and 2.5 Å, and to H within 2.45, 2.2 and 2.25. A bond to O is broken or made if it passes that by 0.15 Å on both sides. Coordinates are in Å from the O, the vacant site, the H or the middle of two H.", "film's_making": "The film is modelled by 7 cubic, periodic and stoichiometric cells of 150 atoms, with no surface and no hydrogen of their own. A learned potential cooled each from a melt, at 30 K/ps from 1,900 to 700 K, at no pressure. Most compositions were cooled more slowly, but those like this one then tend to crystallise. 1 more of this film's cells was dropped for beginning to crystallise. r²SCAN relaxed the cells to zero pressure, though a cube keeps a shear stress of about 1 GPa, and aged them: it put a vacancy (neutral, and +2) or a proton at each O, or a hydride beside each metal atom, relaxed, undid that and relaxed again, and kept any form that was over 0.04 eV lower with no O–O or metal–metal bond. A wider search can still find lower ones. A sputtered or ALD film isn't made so, and its structure may differ.", "known_errors": "At 34 sites r²SCAN's search was repeated with twice the effort and another seed. Of their 60 forms, 49 kept their energy within 0.05 eV. Seven came out lower, by up to 0.4 eV (about 30% of r²SCAN's gap), and four higher, by up to 0.75. Forms in five compositions were relaxed again in cells eight times as large, in r²SCAN at the lower cutoff and with no new search. Some bare vacancies then gave their electrons to the band, and fell by 0.4 to 1.5 eV (30% of r²SCAN's gap or more), so the small cell can hold forms that a film wouldn't. They were all three neutral ones whose filled level lay within 0.3 eV of the conduction edge, three of 13 from there to 0.7, and seven of nine at +1 within 0.6, but none of 13 deeper forms. With electrons kept at the defect, 39 levels moved by 0.05 eV (root mean square; 4% of that gap), and 81 formation energies by 0.06, but 20 others, in which more than five atoms move over 0.5 Å, by 0.18 (15%). At the same structures, 16 r²SCAN levels differed in VASP by 0.04 eV, and 40 formation energies by 0.07 (root mean squares; 3 and 5% of the gap). From each method's conduction edge, 29 levels lay on average 0.57 eV higher in r²SCAN than in the RPA with G₀W₀'s edge, and 0.40 higher in HSE06 (19 and 14% of G₀W₀'s gap). DD-PBE0's and HISS's differed from the RPA's by 2 and 5% of it (root mean squares), though their gaps are 17% wider. Where the ionised vacancy barely stays at its site, how far it settles depends on the search. ", "lab_check": "We found no measured thermodynamic level or formation energy of this defect in an amorphous film, so those and their trends with composition are unchecked. In crystalline ZnO, each method makes the vacancy deep, with no stable +1 charge, as is observed. Its filled level's depth there was 32% (1.0 eV) less than its absorption peak's energy in HSE06, which misses our bar of 0.8 eV, and 9 to 11% less in DD-PBE0 and HISS. With no bar set, 53 neutral vacancies' filled levels in amorphous InGaZnO₄ were compared with the mean optical depths of states in two sorts of transistor, which were put down to vacancies only by comparison with DFT. On average HSE06's were 17 and 31% too shallow, DD-PBE0's 36 and 13% too deep, and HISS's within 15%. HSE06's gap of amorphous InGaZnO₄ is 21% under measured ones, and DD-PBE0's and HISS's are 8 to 9% over.", "cell": {"atoms": "Ga12 Zn60 O78", "side_Å": 12.46, "film's_density_g/cm³": 5.27}, "site": "cell 4, site 143 (Zn4), an O that was chosen at random, apart from its cell's others", "that_O_in_the_perfect_film": {"its_metals_(and_how_many_O_each_has)": "Zn at 1.89 Å (3 O), Zn at 1.92 Å (4 O), Zn at 1.96 Å (4 O), Zn at 2.10 Å (4 O)", "Bader_charge_e": -1.27, "electron's_potential_energy_over_the_mean_at_O_eV": -0.52, "atoms_within_3.5_Å_xyz": "O 0.00 0.00 0.00; Zn -1.75 -0.58 0.41; Zn 1.51 -0.36 1.13; Zn 0.08 -0.77 -1.81; Zn 0.15 2.04 0.45; O -0.69 2.54 -1.21; O 3.11 0.14 0.11; O -3.04 0.77 0.29; O 1.85 -1.54 -2.07; O 1.49 0.97 2.67; O -2.29 -2.38 0.33; O 0.28 0.41 -3.40; Zn 0.54 2.22 -2.60"}, "cell's_gap_eV": {"r²SCAN": 1.33, "HSE06": 2.53, "DD-PBE0": 3.6, "HISS": 3.41, "HSE06, relaxed": 2.57}, "calculated_static_permittivity_in_the_correction": 11.1, "charges": [{"charge": "+2", "starting_structures": "29, of which 3 went to another place or bonding", "film's_change": {"furthest_move": "Zn by 1.47 Å", "move_over_0.5_Å": "7 Zn and 2 O", "bonds_broken": "3 Zn–O", "bonds_made": "4 Zn–O"}, "atoms_within_3.5_Å_xyz": "Zn 1.72 -0.21 1.46; Zn -2.29 -0.75 0.24; Zn 0.29 2.44 0.73; O -0.55 2.51 -0.97; O 1.08 1.37 2.23; O 3.09 0.10 0.18; O -3.03 0.84 0.34; O 1.85 -1.52 -2.10; Zn 0.45 2.12 -2.53; O -2.24 -2.51 0.22; Zn 0.17 -1.64 -3.02", "formation_energy_eV": {"r²SCAN": 4.96, "HSE06": 5.56, "DD-PBE0": 6.54, "HISS": 6.68, "HSE06, relaxed": 5.62}, "of_which_the_images'_correction_in_r²SCAN_eV": 0.44, "a_lower_form_one_hop_away": {"hop": "the vacancy moves", "barrier_in_r²SCAN_eV": 0.73, "formation_energy_eV": {"r²SCAN": 3.99, "HSE06": 4.41, "DD-PBE0": 5.37, "HISS": 5.39, "HSE06, relaxed": 4.47}}}, {"charge": "+1", "starting_structures": "3", "trapped_electrons": {"of_the_highest_filled_level": "Zn with 2 O has 19% (and gains 0.39 e), Zn with 3 O has 13% (and gains 0.24 e), Zn with 3 O has 8% (and gains 0.13 e)", "closest_of_those_metals": "Zn–Zn at 2.64 Å, against 2.88 in the perfect film"}, "film's_change": {"furthest_move": "O by 0.67 Å", "move_over_0.5_Å": "1 O and 1 Zn", "bonds_broken": "2 Zn–O", "bonds_made": "1 Zn–O"}, "trapped_electrons'_Kohn–Sham_level_eV": {"r²SCAN": -1.45, "HSE06": -2.33, "DD-PBE0": -3.33, "HISS": -2.99, "HSE06, relaxed": -2.2}, "formation_energy_eV": {"r²SCAN": 4.54, "HSE06": 4.76, "DD-PBE0": 5.28, "HISS": 5.44, "HSE06, relaxed": 4.79}, "of_which_the_images'_correction_in_r²SCAN_eV": 0.13}, {"charge": "0", "starting_structures": "31", "trapped_electrons": {"in_a_bond_whose_level_is_mixed_with_r²SCAN's_highest_valence_state,_or_lies_under_it": "Zn with 2 O (and gains 0.49 e), Zn with 3 O (and gains 0.38 e)", "closest_of_those_metals": "Zn–Zn at 2.64 Å, against 3.35 in the perfect film"}, "film's_change": {"furthest_move": "Zn by 0.63 Å", "move_over_0.5_Å": "1 Zn", "bonds_broken": "1 Zn–O", "bonds_made": "1 Zn–O"}, "atoms_within_3.5_Å_xyz": "Zn 1.18 -0.39 0.85; Zn -1.39 -0.60 0.31; Zn 0.11 -0.87 -1.65; Zn 0.35 2.29 0.73; O -0.50 2.50 -0.98; O 1.26 1.12 2.31; O -2.85 0.65 0.33; O 2.98 0.11 0.10; O 0.28 0.36 -3.21; O 1.87 -1.59 -2.11; O -2.29 -2.34 0.38; O 1.76 -1.68 2.24; Zn 0.58 2.17 -2.50", "trapped_electrons'_Kohn–Sham_level_eV": {"HSE06": -2.27, "DD-PBE0": -3.26, "HISS": -2.89, "HSE06, relaxed": -2.18}, "formation_energy_eV": {"r²SCAN": 3.35, "HSE06": 3.21, "DD-PBE0": 3.28, "HISS": 3.57, "HSE06, relaxed": 3.23}}], "level_(+2/0)_from_the_conduction_edge_eV": {"r²SCAN": -0.8, "HSE06": -1.17, "DD-PBE0": -1.63, "HISS": -1.55, "HSE06, relaxed": -1.2}, "that_level_with_the_lower_forms_one_hop_away_eV": {"r²SCAN": -0.32, "HSE06": -0.6, "DD-PBE0": -1.04, "HISS": -0.91, "HSE06, relaxed": -0.62}, "stable_charge_at_the_conduction_edge,_before_any_hop": {"r²SCAN": "0", "HSE06": "0", "DD-PBE0": "0", "HISS": "0", "HSE06, relaxed": "0"}, "those_methods_agree_on_it": true, "levels_with_every_charge_at_the_chosen_site_eV": {"(+2/+1)": {"r²SCAN": -0.42, "HSE06": -0.8, "DD-PBE0": -1.26, "HISS": -1.23, "HSE06, relaxed": -0.82}, "(+1/0)": {"r²SCAN": -1.19, "HSE06": -1.55, "DD-PBE0": -2.0, "HISS": -1.87, "HSE06, relaxed": -1.57}}, "correlation_energy_U_there,_the_second_electron's_level_less_the_first's_eV": {"r²SCAN": -0.77, "HSE06": -0.75, "DD-PBE0": -0.74, "HISS": -0.64, "HSE06, relaxed": -0.74}, "note_on_the_runs": "A run of rough relaxations has up to four, with the time of all and the steps of the longest.", "run_times": ["rough r²SCAN relaxations of a search, in our DFT code, 27 runs (149 to 150 atoms): 63 to 1,558 s each on 4 vCPUs (AMD EPYC, Intel Xeon).", "relaxations with a learned potential, and not DFT, 2 runs (149 atoms): 5 to 7 s each on one shared H100.", "r²SCAN relaxation and single point, in our DFT code, 5 runs (149 to 150 atoms): 135 to 348 s each on 8 vCPUs (AMD EPYC, Intel Xeon).", "single points in HSE06, DD-PBE0, HISS, with the search for lower states, in our DFT code, 3 runs (149 atoms): 36 to 129 s each on one H100.", "HSE06 relaxation and single point, in our DFT code, 3 runs (149 atoms): 29 to 49 s each on one H100.", "the molecule O₂ in each method, in our DFT code (2 atoms): 270 s on 8 vCPUs (AMD EPYC).", "r²SCAN force constants by finite differences, in our DFT code (150 atoms): 220 s on 8 vCPUs (AMD EPYC).", "rough r²SCAN relaxations of a search, in our DFT code (150 atoms): 7 s on one H200.", "r²SCAN relaxation and single point, in our DFT code (150 atoms): 11 s on one H200.", "single points in HSE06, DD-PBE0, HISS, with the search for lower states, in our DFT code (150 atoms): 37 s on one H200.", "HSE06 relaxation and single point, in our DFT code (150 atoms): 18 s on one H200.", "single points in r²SCAN, HSE06, DD-PBE0, HISS, with the search for lower states, in our DFT code (150 atoms): 104 s on one H200.", "single points in HSE06, with the search for lower states, in our DFT code (150 atoms): 29 s on one H200."]}